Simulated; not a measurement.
{"formula": "MgIn2S4", "space_group": "Pnma", "property": "Bader charges", "method": {"name": "r²SCAN, with Bader's analysis of the density", "program": "our DFT code", "known_error": "In our tests on over 100 crystals, our DFT code's and VASP's mean charges of an element differed by 0.01 e in the median, and by about 0.3 e at most, in perchlorates, where our DFT code's match a calculation with all the electrons."}, "notes": ["Sites are numbered by element in the order of the structure's list, and are given only where an element's atoms differ by 0.05 e or more.", "A Bader charge is not an oxidation state: in a salt it's usually smaller, and in an alloy it also counts how the atoms share the space.", "Our own script averages the atoms' charges, and gives any maximum of the density on a bond between two like atoms of a non-metal or metalloid to those atoms.", "The remaining notes are on the crystal's structure and ground state.", "The gap in r²SCAN is typically 20 to 30% too narrow, by our tests."], "structure": {"cell": {"a": 12.9, "b": 7.681, "c": 6.367}, "sites": [["Mg", "4c", 0.2283, 0.25, 0.4926], ["In", "4a", 0, 0, 0], ["In", "4c", 0.4031, 0.25, 0.9254], ["S", "4c", 0.0762, 0.25, 0.7515], ["S", "4c", 0.4048, 0.25, 0.3054], ["S", "8d", 0.1689, 0.001, 0.2354]], "relaxed_in": "r²SCAN", "starting_structure": "a calculated one from the Alexandria database"}, "values": {"mean_charges_e": {"Mg": 1.71, "In": 1.4, "S": -1.13}, "charges_of_unlike_sites_e": {"In1": 1.46, "In2": 1.34, "S1": -1.12, "S2": -1.06, "S3": -1.17}, "mean_basin_volumes_Å3": {"Mg": 6.1, "In": 16.8, "S": 29.5}}, "ground_state": {"method": "r²SCAN", "program": "our DFT code", "energy_above_hull_meV_per_atom": 27, "magnetic_order": "none"}, "notes_on_the_results": {"notes": ["The remaining notes are on the crystal's structure and ground state.", "The crystal lies 27 meV per atom above another structure of this formula, one from the Materials Project in space group Fd-3m."]}, "run_times": {"this_property": ["Our DFT code, r²SCAN single point with Bader charges (28 atoms, 72 k-points): 17 s on 16 vCPUs (Intel Xeon)."]}}